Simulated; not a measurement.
{"material": "Ru(0001) on HfN(001) (rock salt structure)", "family": "metal films on conducting carbides and nitrides", "design": {"metal": "Ru(0001)", "substrate": "HfN(001)"}, "interface": "Ru(0001) on HfN(001) (rock salt structure)", "metal_structure": "hcp", "model": "A clean film on a clean face, at 0 K. It is strained to a common cell with at least six of its atoms to a layer, and never to a smaller one or a multiple of that, even where the two lattices match, so it usually meets the face at many different sites. The work of adhesion is the work to part them, or twice the metal's surface energy if that is less. The contact angle follows from it by the Young–Dupré equation.", "method": "r²SCAN+rVV10 with PAW at 450 eV, in the DFT code. The learned potential PET-MAD searched for the face's reconstruction and the film's placing, and DFT relaxed the lowest that it found, with the ceramic's lower half held and the film's outer layers rigid. There is no dipole correction. Each material's crystal and surface energy, and an insulator's band edges, were calculated once beforehand, and aren't among this design's timed runs.", "check_against_measurements": {"summary": "The work of adhesion was compared with published wetting, mostly read at second hand (Samsonov 1980, Xiao 1996, Nicholas 1998, Frage 2002, and others). Nearly all is of liquid drops, whose works were divided by 0.78, the median ratio of the liquids' measured tensions to the calculated surface energies. Only six pairs on these crystals were scored, too few for a verdict. Changes between Ag, Cu, Co and Ni on TiN were 0.89 J/m² off, against 1.68 for predicting none. The one change of substrate was 2.7 J/m² off, against a single doubtful angle for Co on ZrN, so the least change is supported only for a change of metal. On TiN and TiC, Ag, Cu, Co and Sn came out 0.5 to 1.2 J/m² too high. Pairs that reacted in the laboratory or were disputed were left out, though some are allowed here, such as Co on TiC. The angle was not scored, and the height is unchecked. Those six are all on the rock salt structure. Two that were found later, Cu on Mo₂C and Ag on Ti₂SnC, were missed by 0.1 and 0.2 J/m². The second was calculated to wet fully, so its value is just twice silver's surface energy. The other structures are unchecked, as are films of Sb, Bi and compounds.", "properties": {"work of adhesion": {"bar": "missed, with an error in a change of 1.30 J/m² where at most 0.45 was allowed, on 4 independent changes where 8 were needed", "least_change_taken_as_resolved": "1.5 J/m²"}}}, "work_of_adhesion_J_per_m2": 3.87, "work_to_part_J_per_m2": 3.87, "work_to_part_before_sides_relax_J_per_m2": 5.39, "work_to_part_by_PET_MAD_J_per_m2": 2.72, "contact_angle_degrees": 79, "metal_surface_energy_J_per_m2": 3.24, "ceramic_surface_energy_mean_of_both_faces_J_per_m2": 2.04, "first_layer_above_highest_ceramic_atom_angstrom": 2.33, "first_layer_to_nearest_ceramic_atom": {"Ru–N": {"least_angstrom": 2.21, "mean_angstrom": 2.94}, "Ru–Hf": {"least_angstrom": 2.55, "mean_angstrom": 2.75}}, "area_angstrom2": 81.5, "film_principal_strains": [0.0486, -0.0494], "angle_as_laid_between_film_shortest_in_plane_bond_and_face_shortest_repeat_degrees": 10.3, "k_mesh": [4, 2, 1], "structure_relaxed_by_PET_MAD": {"cell_angstrom": [[3.193, 6.385, 0.0], [-9.578, 6.385, 0.0], [0.0, 0.0, 26.896]], "elements": ["N", "N", "N", "N", "N", "N", "N", "N", "Hf", "Hf", "Hf", "Hf", "Hf", "Hf", "Hf", "Hf", "N", "N", "N", "N", "N", "N", "N", "N", "Hf", "Hf", "Hf", "Hf", "Hf", "Hf", "Hf", "Hf", "N", "N", "N", "N", "N", "N", "N", "N", "Hf", "Hf", "Hf", "Hf", "Hf", "Hf", "Hf", "Hf", "N", "N", "N", "N", "N", "N", "N", "N", "Hf", "Hf", "Hf", "Hf", "Hf", "Hf", "Hf", "Hf", "Ru", "Ru", "Ru", "Ru", "Ru", "Ru", "Ru", "Ru", "Ru", "Ru", "Ru", "Ru", "Ru", "Ru", "Ru", "Ru", "Ru", "Ru", "Ru", "Ru", "Ru", "Ru", "Ru", "Ru", "Ru", "Ru", "Ru", "Ru", "Ru", "Ru", "Ru", "Ru", "Ru", "Ru", "Ru", "Ru", "Ru", "Ru", "Ru", "Ru", "Ru", "Ru", "Ru", "Ru", "Ru", "Ru", "Ru", "Ru", "Ru", "Ru", "Ru", "Ru"], "positions_angstrom": [[-4.789, 7.981, 5.5], [-4.789, 11.174, 5.5], [-1.596, 4.788, 5.5], [-1.596, 7.981, 5.5], [-4.789, 4.788, 5.5], [-7.982, 7.981, 5.5], [1.596, 4.788, 5.5], [-1.596, 1.596, 5.5], [-6.385, 6.385, 5.663], [-6.385, 9.578, 5.663], [-3.192, 3.192, 5.663], [-3.192, 6.385, 5.663], [-3.192, 9.578, 5.663], [-6.385, 12.77, 5.663], [0.0, 3.192, 5.663], [0.0, 6.385, 5.663], [-6.385, 6.385, 7.816], [-6.385, 9.578, 7.816], [-3.193, 3.193, 7.816], [-3.193, 6.385, 7.816], [-3.193, 9.578, 7.816], [0.0, 0.0, 7.816], [0.0, 3.193, 7.816], [0.0, 6.385, 7.816], [-4.789, 7.982, 7.816], [-4.789, 11.174, 7.816], [-1.596, 4.789, 7.816], [-1.596, 7.982, 7.816], [-4.789, 4.789, 7.816], [-7.982, 7.982, 7.816], [1.596, 4.789, 7.816], [-1.596, 1.596, 7.816], [-4.792, 7.982, 10.18], [-4.789, 11.174, 10.162], [-1.594, 4.794, 10.181], [-1.596, 7.985, 10.166], [-4.784, 4.793, 10.168], [-7.978, 7.988, 10.174], [1.595, 4.788, 10.172], [-1.593, 1.6, 10.164], [-6.387, 6.38, 10.076], [-6.385, 9.582, 10.08], [-3.19, 3.191, 10.083], [-3.193, 6.389, 10.079], [-3.196, 9.583, 10.08], [-0.0, -0.001, 10.081], [-0.004, 3.193, 10.082], [-0.002, 6.395, 10.079], [-6.392, 6.361, 12.266], [-6.388, 9.591, 12.289], [-3.189, 3.187, 12.245], [-3.195, 6.395, 12.287], [-3.198, 9.587, 12.227], [3.193, 6.383, 12.219], [-0.003, 3.191, 12.294], [0.002, 6.409, 12.252], [-4.805, 7.973, 12.557], [-4.795, 11.173, 12.628], [-1.59, 4.805, 12.556], [-1.626, 8.005, 12.594], [-4.767, 4.801, 12.58], [-7.968, 7.973, 12.548], [1.573, 4.807, 12.554], [-1.588, 1.606, 12.619], [-12.365, 19.546, 14.909], [-12.866, 22.119, 14.475], [-8.935, 16.575, 14.977], [-9.519, 19.1, 14.47], [-10.258, 21.588, 15.023], [-11.051, 24.009, 15.199], [-5.465, 13.651, 15.077], [-6.217, 16.071, 14.47], [-6.809, 18.631, 14.95], [-7.604, 21.052, 15.154], [-11.605, 17.083, 15.108], [-4.174, 18.115, 15.104], [-8.161, 14.129, 15.175], [-11.09, 18.632, 17.076], [-11.868, 21.063, 16.958], [-7.631, 15.69, 17.104], [-8.414, 18.12, 16.962], [-9.172, 20.524, 17.106], [-9.859, 23.009, 17.207], [-13.75, 19.144, 17.162], [-4.971, 15.19, 17.045], [-5.724, 17.579, 17.058], [-6.456, 20.042, 17.194], [-10.324, 16.176, 17.18], [-12.616, 23.463, 17.151], [-6.897, 13.201, 17.202], [-12.278, 19.581, 19.268], [-13.015, 22.037, 19.268], [-8.84, 16.634, 19.268], [-9.577, 19.09, 19.268], [-10.314, 21.546, 19.268], [-11.05, 24.002, 19.268], [-5.402, 13.687, 19.268], [-6.138, 16.143, 19.268], [-6.875, 18.599, 19.268], [-7.612, 21.054, 19.268], [-11.541, 17.125, 19.268], [-4.174, 18.107, 19.268], [-8.103, 14.178, 19.268], [-11.132, 18.599, 21.396], [-11.869, 21.054, 21.396], [-7.694, 15.652, 21.396], [-8.431, 18.108, 21.396], [-9.167, 20.563, 21.396], [-9.904, 23.019, 21.396], [-13.834, 19.09, 21.396], [-4.992, 15.16, 21.396], [-5.729, 17.616, 21.396], [-6.466, 20.072, 21.396], [-10.395, 16.143, 21.396], [-12.606, 23.51, 21.396], [-6.957, 13.196, 21.396]]}, "structure_relaxed_by_DFT": {"cell_angstrom": [[3.193, 6.385, 0.0], [-9.578, 6.385, 0.0], [0.0, 0.0, 26.896]], "elements": ["N", "N", "N", "N", "N", "N", "N", "N", "Hf", "Hf", "Hf", "Hf", "Hf", "Hf", "Hf", "Hf", "N", "N", "N", "N", "N", "N", "N", "N", "Hf", "Hf", "Hf", "Hf", "Hf", "Hf", "Hf", "Hf", "N", "N", "N", "N", "N", "N", "N", "N", "Hf", "Hf", "Hf", "Hf", "Hf", "Hf", "Hf", "Hf", "N", "N", "N", "N", "N", "N", "N", "N", "Hf", "Hf", "Hf", "Hf", "Hf", "Hf", "Hf", "Hf", "Ru", "Ru", "Ru", "Ru", "Ru", "Ru", "Ru", "Ru", "Ru", "Ru", "Ru", "Ru", "Ru", "Ru", "Ru", "Ru", "Ru", "Ru", "Ru", "Ru", "Ru", "Ru", "Ru", "Ru", "Ru", "Ru", "Ru", "Ru", "Ru", "Ru", "Ru", "Ru", "Ru", "Ru", "Ru", "Ru", "Ru", "Ru", "Ru", "Ru", "Ru", "Ru", "Ru", "Ru", "Ru", "Ru", "Ru", "Ru", "Ru", "Ru", "Ru", "Ru"], "positions_angstrom": [[-4.789, 7.981, 5.5], [-4.789, 11.174, 5.5], [-1.596, 4.788, 5.5], [-1.596, 7.981, 5.5], [-4.789, 4.788, 5.5], [-7.982, 7.981, 5.5], [1.596, 4.788, 5.5], [-1.596, 1.596, 5.5], [-6.385, 6.385, 5.663], [-6.385, 9.578, 5.663], [-3.192, 3.192, 5.663], [-3.192, 6.385, 5.663], [-3.192, 9.578, 5.663], [-6.385, 12.77, 5.663], [0.0, 3.192, 5.663], [0.0, 6.385, 5.663], [-6.385, 6.385, 7.816], [-6.385, 9.578, 7.816], [-3.193, 3.193, 7.816], [-3.193, 6.385, 7.816], [-3.193, 9.578, 7.816], [0.0, 0.0, 7.816], [0.0, 3.193, 7.816], [0.0, 6.385, 7.816], [-4.789, 7.982, 7.816], [-4.789, 11.174, 7.816], [-1.596, 4.789, 7.816], [-1.596, 7.982, 7.816], [-4.789, 4.789, 7.816], [-7.982, 7.982, 7.816], [1.596, 4.789, 7.816], [-1.596, 1.596, 7.816], [-4.788, 7.973, 10.17], [-4.785, 11.166, 10.146], [-1.592, 4.783, 10.17], [-1.592, 7.976, 10.149], [-4.785, 4.782, 10.154], [-7.976, 7.977, 10.165], [1.598, 4.78, 10.158], [-1.593, 1.589, 10.147], [-6.382, 6.373, 10.061], [-6.38, 9.573, 10.072], [-3.186, 3.183, 10.063], [-3.19, 6.378, 10.071], [-3.189, 9.574, 10.063], [0.006, -0.008, 10.065], [0.002, 3.182, 10.072], [0.005, 6.384, 10.06], [-6.367, 6.369, 12.242], [-6.386, 9.569, 12.29], [-3.17, 3.18, 12.2], [-3.189, 6.375, 12.29], [-3.194, 9.56, 12.19], [3.205, 6.367, 12.181], [0.007, 3.175, 12.296], [-0.006, 6.373, 12.222], [-4.786, 7.97, 12.515], [-4.779, 11.157, 12.576], [-1.589, 4.777, 12.521], [-1.599, 7.973, 12.537], [-4.76, 4.768, 12.55], [-7.961, 7.953, 12.531], [1.587, 4.791, 12.511], [-1.567, 1.58, 12.574], [-12.401, 19.573, 14.869], [-12.906, 22.141, 14.533], [-8.951, 16.619, 14.962], [-9.558, 19.145, 14.502], [-10.283, 21.633, 14.988], [-11.086, 24.058, 15.124], [-5.483, 13.706, 15.047], [-6.243, 16.156, 14.531], [-6.828, 18.698, 14.907], [-7.646, 21.111, 15.088], [-11.619, 17.142, 15.084], [-4.198, 18.156, 15.044], [-8.189, 14.194, 15.119], [-11.099, 18.668, 17.053], [-11.869, 21.097, 16.948], [-7.648, 15.721, 17.066], [-8.42, 18.159, 16.961], [-9.171, 20.565, 17.064], [-9.882, 23.05, 17.156], [-13.781, 19.163, 17.103], [-4.97, 15.228, 17.035], [-5.729, 17.619, 17.007], [-6.467, 20.086, 17.139], [-10.355, 16.198, 17.139], [-12.608, 23.508, 17.103], [-6.933, 13.232, 17.151], [-12.29, 19.613, 19.188], [-13.027, 22.069, 19.188], [-8.852, 16.666, 19.188], [-9.588, 19.122, 19.188], [-10.325, 21.578, 19.188], [-11.062, 24.033, 19.188], [-5.414, 13.719, 19.188], [-6.15, 16.175, 19.188], [-6.887, 18.63, 19.188], [-7.624, 21.086, 19.188], [-11.553, 17.157, 19.188], [-4.186, 18.139, 19.188], [-8.115, 14.21, 19.188], [-11.144, 18.631, 21.316], [-11.881, 21.086, 21.316], [-7.706, 15.684, 21.316], [-8.442, 18.139, 21.316], [-9.179, 20.595, 21.316], [-9.916, 23.051, 21.316], [-13.845, 19.122, 21.316], [-5.004, 15.192, 21.316], [-5.741, 17.648, 21.316], [-6.478, 20.104, 21.316], [-10.407, 16.175, 21.316], [-12.617, 23.542, 21.316], [-6.969, 13.228, 21.316]]}, "run_times": ["search of a film's placings with PET-MAD (116 atoms): 106 s on 16 vCPUs (AMD EPYC).", "r²SCAN+rVV10 relaxation of a slab, 5 runs (52 to 116 atoms): 30 to 932 s each on 16 vCPUs (AMD EPYC)."]}